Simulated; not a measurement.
{"formula": "CaIrGe", "space_group": "P4/nmm", "property": "plasma frequency and Fermi velocity", "method": {"name": "r²SCAN", "program": "The DFT code and BoltzTraP2 26.3.1", "known_error": "In our tests on 28 metals, its plasma frequencies missed the measured ones by 13% in the median and were mostly too high, most of all in the magnets Fe and FeSn, at 1.7 and 2.6 times the measured."}, "notes": ["BoltzTraP2 interpolated the bands from 168 irreducible k-points. The sums over the Fermi surface are at 300 K, without spin–orbit coupling. The plasma frequency is Drude's, unscreened. All electrons are taken to have one mean free path λ, which isn't calculated. Correlations that make electrons heavier are left out."], "structure": {"origin_choice": 2, "cell": {"a": 4.188, "c": 6.926}, "sites": [["Ca", "2c", 0.25, 0.25, 0.3227], ["Ir", "2a", 0.75, 0.25, 0], ["Ge", "2c", 0.25, 0.25, 0.7991]], "relaxed_in": "r²SCAN", "starting_structure": "a calculated one from the Alexandria database"}, "values": {"plasma_frequency_eV": 3.54, "rms_fermi_velocity_1e5_m_per_s": 4.38, "resistivity_times_mean_free_path_1e-16_ohm_m2": 17.9, "lowest_plasma_frequency_eV": 3.28, "highest_plasma_frequency_eV": 3.66, "resistivity_times_mean_free_path_along_best_axis_1e-16_ohm_m2": 16.6, "resistivity_times_mean_free_path_along_worst_axis_1e-16_ohm_m2": 21.1}, "ground_state": {"method": "r²SCAN", "program": "dft", "energy_above_hull_meV_per_atom": 24, "magnetic_order": "none"}, "notes_on_the_results": {"notes": ["The plasma frequency is 3.66 eV in the ab plane and 3.28 along c, with a root mean square of 3.54. On their own k-mesh, these sums have 0.51 states per eV and atom at the Fermi level.", "The resistivity times λ is 16.6 × 10⁻¹⁶ Ω m² in the ab plane and 21.1 along c, with a harmonic mean of 17.9."]}, "run_times": {"this_property": ["r²SCAN single point with band energies, 2 runs (6 atoms, 384 k-points): 11 s (bands at 72 k-points) and 14 s (bands at 168 k-points) on 4 vCPUs (AMD EPYC).", "r²SCAN single point with band energies (6 atoms, 384 k-points, bands at 320 k-points): 9 s on 16 vCPUs (AMD EPYC).", "BoltzTraP2, band interpolation and Boltzmann transport, 2 runs (6 atoms): 3 s (4 bands, 72 irreducible k-points) and 3 s (3 bands, 168 irreducible k-points) on 4 vCPUs (AMD EPYC).", "Together these used 4.5 vCPU-minutes."]}}